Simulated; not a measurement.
{"property": "how strain changes a hop's barrier", "host": "β-Ga2O3", "formula": "Ga2O3", "defect": "N on a site of O paired with a vacancy of O", "symbol": "N_O–v_O", "method": "Plane-wave PAW DFT, in a supercell of 170 sites with one k-point away from Γ, Gaussian smearing of 0.01 eV and no symmetry, at 0 K and without vibrations, dispersion or spin–orbit coupling. The starts are the lowest form and the highest saddle of the lowest path for long-range travel that a search with elastic bands had found in r²SCAN, without strain and with an older build. That path keeps the vacancy within 4.5 Å of the guest. r²SCAN relaxed the atoms to 0.005 eV/Å without strain, and to 0.01 at each strain of the series. The saddle, to twice those forces, came from a minimum-mode search that tested its curvature and order once but not its ends, and was mostly followed by relaxations across that mode and our own Newton steps along it. HSE06, PBEsol and DD-r²SCAN each moved the atoms again, without strain. Each method has its own lattice and elastic constants, and its cutoff's middle is 570 eV in r²SCAN, 510 eV in HSE06, 510 eV in PBEsol and 570 eV in DD-r²SCAN. DD-r²SCAN is a dielectric-dependent global hybrid on r²SCAN, whose 26.5% of exact exchange is the inverse of r²SCAN's optical permittivity. Each relaxed cell was searched for lower electronic states. A strained one starts from the unstrained structure and magnetic order, so another form may come lower under strain. Dipoles come from the stress less the perfect supercell's, averaged over the defect's own symmetry. Charged formation energies have Kumagai and Oba's correction, with r²SCAN's static permittivity and its slope in the strain. Their dipoles take the band edge's own slope, in place of the program's estimated offset. A barrier is a plain difference of energies.", "known_error": "This kind missed its check against measurements. The main methods missed five measured migration volumes, all small, by 93% of their mean size on average. Only one was in a host with a gap, germanium, where r²SCAN has the right sign but over twice the size. No saddle's anisotropy was checked. A migration volume can depend on the supercell's size, mostly in oxides and Ge. In r²SCAN a larger supercell changed 13 of 77 migration volumes by over 10% and 0.5 Å³, with a median of 19% among those. Ten of them were among the 32 in oxides, and two among the five in Ge.", "definitions": "Strain and stress are positive in tension. The conventional cell's a lies along x and its b in the plane of x and y, and tensors are listed as xx, yy, zz, yz, xz and xy. The elastic dipole is minus the formation energy's slope in the strain, with the atoms' chemical potentials fixed. The relaxation volume is that energy's slope in the pressure, where 1 Å³ is 6.24 meV/GPa. It's the crystal's change of volume at a fixed number of sites. An atom's listed neighbours are only its nearest, and may leave out bonds that are over about a tenth longer. So these volumes and the series leave out the new site that a vacancy's atom may take elsewhere, which its formation volume and enthalpy would include. A charged defect's values depend on where its electrons go, and have the Fermi level tied to the valence band's top unless they name the conduction band. Where a strain splits either edge, dipoles and slopes take its mean. The barrier is the saddle's energy over the lowest form's, which needn't lie beside it, and leaves out the defect's formation. The migration dipole is the saddle's less the mean over the lowest form's orientations, and a positive migration volume means that pressure raises the barrier. Under biaxial strain the crystal is a film on the named plane with a free face, and under uniaxial stress a bar along the named direction with free sides, both by linear elasticity.", "notes": ["Another saddle on the path lay within 0.15 eV of this one, and could become the highest under strain.", "Another form lay within 0.15 eV of the lowest, and could fall below it under strain.", "This charge needn't be the stable one at a given Fermi level.", "The series changes the barrier by more than the margin at which the search met another path's top. No such rival was strained, so at the larger strains this needn't be the barrier to travel.", "Without strain, one such path runs only along one line, or any equivalent one, and the search found none as low that spreads further.", "HSE06 has no value for the saddle, since its spin was shared out differently.", "DD-r²SCAN has no value for the saddle, since its spin was shared out differently.", "At some strains the program doubted the state or energy of the saddle (replaced_spins)."], "host_crystal": {"space_group": "C2/m", "a_b_c_Å": {"r²SCAN": [12.256, 3.04, 5.809], "HSE06": [12.279, 3.042, 5.808], "PBEsol": [12.279, 3.047, 5.81], "DD-r²SCAN": [12.163, 3.017, 5.77]}, "β_in_r²SCAN_degrees": 103.8, "volume_per_atom_Å3": {"r²SCAN": 10.51, "HSE06": 10.53, "PBEsol": 10.56, "DD-r²SCAN": 10.28}, "bulk_modulus_GPa": {"r²SCAN": 181, "HSE06": 181, "PBEsol": 168, "DD-r²SCAN": 197}, "elastic_constants_in_r²SCAN_GPa": {"C11": 243, "C12": 126, "C13": 138, "C15": -20, "C22": 355, "C23": 84, "C25": 13, "C33": 355, "C35": 9, "C44": 55, "C46": 19, "C55": 74, "C66": 99}, "band_gap_eV": {"r²SCAN": 3.02, "HSE06": 4.19, "PBEsol": 2.23, "DD-r²SCAN": 5.74}, "gap_under_pressure_meV_per_GPa": {"r²SCAN": 45.0, "HSE06": 46.3, "PBEsol": 45.6, "DD-r²SCAN": 44.7}}, "lowest_form": {"charge": -1, "net_spin_μB": 0, "structure_in_r²SCAN": {"point_group_within_0.1_Å": "1", "in_words": "One N has 4 Ga at 1.86 to 1.98 Å, and lies on a site of O, which in the perfect crystal has 4 neighbours at a mean 2.01 Å. A site of O, which in the perfect crystal has 3 neighbours at a mean 1.87 Å, is empty, with 2 Ga at 1.58 to 1.59 Å and 1 Ga at 2.13 Å from its middle.", "nearest_atoms_Å": ["N 0.89 0.74 0.84", "Ga -1.82 -1.99 -1.11", "Ga -1.82 0.51 -1.12", "Ga -0.45 0.76 2.13", "Ga 1.20 -0.68 -0.45", "Ga 2.69 0.79 1.61", "Ga 0.99 2.22 -0.47"]}, "Bader_charges_and_volumes_in_r²SCAN": "N -1.62 e and 12.7 Å³; the perfect host's Ga +1.99 e and 7.7 Å³; the perfect host's O -1.33 e and 12.4 Å³", "elastic_dipole_eV": {"r²SCAN": [5.5, -6.6, 1.8, -0.6, 0.4, -0.1], "HSE06": [5.6, -6.6, 2.2, -0.6, 0.3, -0.1], "PBEsol": [5.1, -6.1, 1.4, -0.5, 0.3, -0.1], "DD-r²SCAN": [5.6, -7.0, 2.1, -0.6, 0.3, -0.1]}, "relaxation_volume_Å3": {"r²SCAN": 0.9, "HSE06": 1.1, "PBEsol": 0.9, "DD-r²SCAN": 0.8}, "relaxation_volume_with_the_Fermi_level_at_the_conduction_band_Å3": {"r²SCAN": -6.3, "HSE06": -6.4, "PBEsol": -6.4, "DD-r²SCAN": -6.3}}, "saddle": {"charge": -1, "net_spin_μB": 0, "structure_in_r²SCAN": {"point_group_within_0.1_Å": "1", "in_words": "One N has 3 Ga at 1.84 to 1.90 Å, and lies 0.26 Å from a site of O, which in the perfect crystal has 3 neighbours at a mean 1.91 Å. One O lies between the sites, with 2 Ga at 1.85 to 1.88 Å and 1 Ga at 2.21 Å. A site of O, which in the perfect crystal has 3 neighbours at a mean 1.91 Å, is empty, with 1 Ga at 1.66 Å and 2 Ga at 2.10 to 2.12 Å from its middle. A site of O, which in the perfect crystal has 3 neighbours at a mean 1.87 Å, is empty, with 2 Ga at 1.67 to 1.74 Å and 1 Ga at 2.12 Å from its middle.", "nearest_atoms_Å": ["O -0.64 0.49 -0.03", "N 1.13 -1.75 -0.28", "Ga 0.36 1.28 -1.83", "Ga -2.31 -1.48 0.27", "Ga -2.30 1.31 0.26", "Ga 0.45 -1.66 -1.98", "Ga 0.71 -0.36 0.92", "Ga 0.57 -3.21 0.80", "Ga 0.46 2.99 1.04"]}, "Bader_charges_and_volumes_in_r²SCAN": "N -1.63 e and 14.1 Å³; O -1.26 e and 12.1 Å³", "elastic_dipole_eV": {"r²SCAN": [4.1, 5.3, 7.0, 2.3, 1.6, -0.5], "PBEsol": [3.9, 5.6, 7.0, 2.1, 1.7, -0.6]}, "relaxation_volume_Å3": {"r²SCAN": 4.7, "PBEsol": 5.0}, "relaxation_volume_with_the_Fermi_level_at_the_conduction_band_Å3": {"r²SCAN": -2.5, "PBEsol": -2.3}}, "hop": {"largest_moves_between_its_ends": "O by (-2.3, -1.5, 0.9) Å", "barrier_eV": {"r²SCAN": 3.92, "PBEsol": 3.37}, "migration_dipole_eV": {"r²SCAN": [-1.3, 11.9, 5.2, 2.3, 1.2, -0.5], "PBEsol": [-1.2, 11.7, 5.6, 2.1, 1.4, -0.6]}, "migration_volume_Å3": {"r²SCAN": 3.8, "PBEsol": 4.1}, "slopes_of_the_barrier": {"meV_per_%_of_biaxial_strain": {"(0 0 1)": {"r²SCAN": -75, "PBEsol": -71}}, "meV_per_%_of_strain_under_uniaxial_stress": {"[1 0 0]": {"r²SCAN": 61, "PBEsol": 59}}}, "classical_rates_with_an_assumed_prefactor_of_1e13_per_s": {"at_400_°C": {"log10_of_hops_per_s": {"r²SCAN": -16.4, "PBEsol": -12.2}, "factor_at_1_GPa_of_pressure": {"r²SCAN": 0.67, "PBEsol": 0.64}, "range_of_the_methods_in_decades": 4.1}, "at_1000_°C": {"log10_of_hops_per_s": {"r²SCAN": -2.5, "PBEsol": -0.3}, "factor_at_1_GPa_of_pressure": {"r²SCAN": 0.81, "PBEsol": 0.79}, "range_of_the_methods_in_decades": 2.2}}}, "agreement_of_the_methods": "Each of the defect's volumes and slopes has 2 to 4 methods. Of the 7 that aren't close to zero, they agree on every sign, and their range is a median 6% of the largest size.", "series_in_r²SCAN": {"hydrostatic_pressure": {"volume_change_%": [-1.5, 0.0, 1.5], "pressure_GPa": [2.8, 0.0, -2.63], "lowest_form": {"mean_distance_from_N_to_its_4_nearest_Ga_Å": [1.928, 1.937, 1.946], "mean_distance_from_an_empty_site_of_O_to_its_neighbours_Å": [1.745, 1.766, 1.788]}, "saddle": {"mean_distance_from_N_to_its_3_nearest_Ga_Å": [1.869, 1.87, 1.871], "mean_distance_from_an_empty_site_of_O_to_its_neighbours_less_any_that_has_left_its_site_Å": [1.886, 1.903, 1.923]}, "barrier_eV": [3.982, 3.922, 3.854]}, "biaxial_strain_on_(0 0 1)": {"strain_%": [-2.0, -1.0, 0.0, 1.0, 2.0], "stress_GPa": [-6.97, -3.54, 0.0, 3.55, 7.05], "volume_change_per_unit_strain": 1.37, "lowest_form": {"mean_distance_from_N_to_its_4_nearest_Ga_Å": [1.922, 1.929, 1.937, 1.945, 1.953], "mean_distance_from_an_empty_site_of_O_to_its_neighbours_Å": [1.722, 1.744, 1.766, 1.791, 1.816]}, "saddle": {"mean_distance_from_N_to_its_3_nearest_Ga_Å": [1.891, 1.879, 1.87, 1.863, 1.858], "mean_distance_from_an_empty_site_of_O_to_its_neighbours_less_any_that_has_left_its_site_Å": [1.877, 1.888, 1.903, 1.922, 1.946]}, "barrier_eV": [3.992, 3.977, 3.922, 3.828, 3.689]}, "uniaxial_stress_along_[1 0 0]": {"strain_%": [-1.0, 0.0, 1.0], "stress_GPa": [-1.54, 0.0, 1.56], "volume_change_per_unit_strain": 0.38, "lowest_form": {"mean_distance_from_N_to_its_4_nearest_Ga_Å": [1.935, 1.937, 1.939], "mean_distance_from_an_empty_site_of_O_to_its_neighbours_Å": [1.751, 1.766, 1.782]}, "saddle": {"mean_distance_from_N_to_its_3_nearest_Ga_Å": [1.874, 1.87, 1.867], "mean_distance_from_an_empty_site_of_O_to_its_neighbours_less_any_that_has_left_its_site_Å": [1.905, 1.903, 1.902]}, "barrier_eV": [3.859, 3.922, 3.982]}}, "run_times": ["r²SCAN relaxation and search for lower states of the perfect supercell, in the DFT code (170 atoms): 139 s on 8 vCPUs (AMD EPYC).", "r²SCAN relaxation and search for lower states, in the DFT code (169 atoms): 219 s on 8 vCPUs (AMD EPYC).", "r²SCAN relaxations and searches for lower states under strain of the perfect supercell, in the DFT code, 3 runs (170 atoms): 254 to 506 s each on 8 vCPUs (AMD EPYC).", "r²SCAN relaxations and searches for lower states under strain, in the DFT code (169 atoms): 1,240 s on 8 vCPUs (AMD EPYC).", "r²SCAN saddle search and search for lower states, in the DFT code (169 atoms): 1,574 s on 8 vCPUs (AMD EPYC).", "r²SCAN saddle searches and searches for lower states under strain, in the DFT code (169 atoms): 8,270 s on 8 vCPUs (Intel Xeon).", "HSE06 relaxation and search for lower states of the perfect supercell, in the DFT code (170 atoms): 29 s on one H200.", "HSE06 relaxation and search for lower states, in the DFT code (169 atoms): 31 s on one H200.", "HSE06 saddle search and search for lower states, in the DFT code (169 atoms): 161 s on one H200.", "PBEsol relaxation and search for lower states of the perfect supercell, in the DFT code (170 atoms): 99 s on 8 vCPUs (AMD EPYC).", "PBEsol relaxation and search for lower states, in the DFT code (169 atoms): 100 s on 8 vCPUs (AMD EPYC).", "PBEsol saddle search and search for lower states, in the DFT code (169 atoms): 171 s on 8 vCPUs (AMD EPYC).", "DD-r²SCAN relaxation and search for lower states of the perfect supercell, in the DFT code (170 atoms): 42 s on one H200.", "DD-r²SCAN relaxation and search for lower states, in the DFT code (169 atoms): 38 s on one H200.", "DD-r²SCAN saddle search and search for lower states, in the DFT code (169 atoms): 354 s on one H200."]}